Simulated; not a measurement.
{"formula": "SrCaGa4O8", "space_group": "Imm2", "property": "elastic stiffness", "method": {"name": "r²SCAN, from the stresses under strains of about 1% with the atoms relaxed, at 0 K", "program": "dft", "known_error": "In our tests of r²SCAN on semiconductors and insulators without moments, the bulk modulus was typically 6% from the measured one (167 crystals), and the shear modulus 4%, mostly too high (57)."}, "notes": ["The constants are the independent ones, in Voigt's notation, with x along a and y in the plane of a and b.", "The first three moduli are a polycrystal's, as Hill's means of Reuss's and Voigt's bounds, and they give the sound speeds and the Debye temperature. The hydrostatic bulk modulus is a single crystal's, in the limit of zero pressure. The minimum conductivity is Cahill's estimate of what vibrations alone would carry in the same solid fully disordered, at high temperature, and isn't the crystal's.", "An elastically stable crystal can still have unstable vibrations.", "The remaining notes are on the crystal's structure and ground state.", "The gap in r²SCAN is typically 20 to 30% too narrow, by our tests."], "values": {"bulk_modulus_GPa": 92.4, "shear_modulus_GPa": 42.4, "young_modulus_GPa": 110, "poisson_ratio": 0.3, "elastically_stable": true, "elastic_constants_GPa": {"C11": 148, "C12": 54.7, "C13": 50.0, "C22": 171, "C23": 74.1, "C33": 161, "C44": 40.6, "C55": 36.9, "C66": 36.6}, "density_g_per_cm3": 4.7, "hydrostatic_bulk_modulus_GPa": 91.8, "bulk_modulus_bounds_GPa": [91.8, 93.0], "shear_modulus_bounds_GPa": [41.9, 42.9], "universal_anisotropy_index": 0.14, "bulk_over_shear_modulus": 2.18, "young_moduli_along_x_y_z_GPa": [125, 130, 124], "linear_compressibilities_along_x_y_z_per_TPa": [4.53, 2.89, 3.47], "longitudinal_sound_speed_km_per_s": 5.63, "transverse_sound_speed_km_per_s": 3.0, "mean_sound_speed_km_per_s": 3.36, "debye_temperature_K": 420, "minimum_lattice_thermal_conductivity_W_per_m_K": 1.1}, "structure": {"cell": {"a": 8.07, "b": 9.107, "c": 5.145}, "sites": [["Sr", "2a", 0, 0, 0], ["Ca", "2b", 0, 0.5, 0.4374], ["Ga", "8e", 0.2124, 0.333, 0.9683], ["O", "4c", 0.1871, 0, 0.5943], ["O", "4d", 0, 0.3252, 0.0955], ["O", "8e", 0.2104, 0.3398, 0.6103]], "relaxed_in": "r²SCAN", "starting_structure": "a calculated one, made by putting other elements into a structure from the Materials Project or the Crystallography Open Database and relaxing it with the learned potential PET-OMat"}, "ground_state": {"method": "r²SCAN", "program": "dft", "energy_above_hull_meV_per_atom": 12, "magnetic_order": "none"}, "run_times": {"this_property": ["r²SCAN relaxation in a fixed cell for the elastic constants, 7 runs (14 atoms, 96 k-points): from 9 s (1 step) to 28 s (5 steps) on 16 vCPUs (AMD EPYC), summing to 2.2 min."]}}